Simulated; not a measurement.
{"formula": "LuPd5As", "space_group": "P4/mmm", "property": "band gap", "method": {"name": "HSE06, without phonons or spin–orbit coupling", "program": "dft", "known_error": "In our tests HSE06 closed several narrow gaps, of up to 0.3 eV, and an optical one of 0.75 eV. A zero can also be false where the real crystal has a lower symmetry."}, "structure": {"cell": {"a": 4.048, "c": 7.067}, "sites": [["Lu", "1a", 0, 0, 0], ["Pd", "1c", 0.5, 0.5, 0], ["Pd", "4i", 0, 0.5, 0.2893], ["As", "1d", 0.5, 0.5, 0.5]], "relaxed_in": "r²SCAN", "starting_structure": "a calculated one from the Alexandria database"}, "values": {"band_gap_eV": 0.0}, "ground_state": {"method": "r²SCAN", "program": "dft", "energy_above_hull_meV_per_atom": 0, "band_gap_eV": 0.0, "magnetic_order": "none"}, "run_times": {"this_property": ["HSE06 single point with band energies (7 atoms, 128 k-points, bands at 4 k-points): 17 s on 16 vCPUs (Intel Xeon)."]}}